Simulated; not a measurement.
{"formula": "K2GaB5O10·4H2O", "space_group": "C222_1", "property": "electric field gradients and quadrupole couplings", "method": {"name": "r²SCAN", "program": "dft", "known_error": "In our tests on 74 crystals, 83 quadrupole couplings of various elements lay typically 10% from the measured ones, and within 25% four times in five, though small ones can be far off."}, "notes": ["The gradients are for atoms at rest. Vzz is the tensor's principal value of largest size. A coupling is the size of eQVzz/h, for the isotope's tabulated quadrupole moment Q (Stone, IAEA, INDC(NDS)-0833, 2021). A site's number counts its element's sites in the structure's order.", "Our tests had no ²H. Where water or a CH₃, NH₃ or NH₄ group turns, a measured coupling is an average, and can be far smaller.", "The remaining notes are on the crystal's structure and ground state.", "The gap in r²SCAN is typically 20 to 30% too narrow, by our tests."], "caution": "Some of these results are doubtful; see the notes after them.", "values": {"sites": {"K": {"Vzz_1e21_V_per_m2": 1.77, "asymmetry": 0.86, "isotope": "39K", "quadrupole_coupling_size_MHz": 2.57, "highest_NQR_line_MHz": 1.44}, "Ga": {"Vzz_1e21_V_per_m2": -1.85, "asymmetry": 0.25, "Vzz_axis": "at 55° to its shortest bond (to O)", "isotope": "69Ga", "quadrupole_coupling_size_MHz": 7.63, "highest_NQR_line_MHz": 3.86}, "H1": {"Vzz_1e21_V_per_m2": 3.96, "asymmetry": 0.08, "isotope": "2H", "quadrupole_coupling_size_MHz": 0.273, "highest_NQR_line_MHz": 0.211}, "H2": {"Vzz_1e21_V_per_m2": 4.08, "asymmetry": 0.12, "isotope": "2H", "quadrupole_coupling_size_MHz": 0.282, "highest_NQR_line_MHz": 0.22}, "H3": {"Vzz_1e21_V_per_m2": 3.31, "asymmetry": 0.12, "isotope": "2H", "quadrupole_coupling_size_MHz": 0.229, "highest_NQR_line_MHz": 0.178}, "H4": {"Vzz_1e21_V_per_m2": 4.31, "asymmetry": 0.08, "isotope": "2H", "quadrupole_coupling_size_MHz": 0.298, "highest_NQR_line_MHz": 0.229}, "B1": {"Vzz_1e21_V_per_m2": -0.35, "asymmetry": 0.16, "isotope": "11B", "quadrupole_coupling_size_MHz": 0.346, "highest_NQR_line_MHz": 0.174}, "B2": {"Vzz_1e21_V_per_m2": 2.56, "asymmetry": 0.34, "isotope": "11B", "quadrupole_coupling_size_MHz": 2.52, "highest_NQR_line_MHz": 1.28}, "B3": {"Vzz_1e21_V_per_m2": 2.49, "asymmetry": 0.39, "isotope": "11B", "quadrupole_coupling_size_MHz": 2.45, "highest_NQR_line_MHz": 1.26}, "O1": {"Vzz_1e21_V_per_m2": -13.7, "asymmetry": 0.89, "isotope": "17O", "quadrupole_coupling_size_MHz": 8.46, "highest_NQR_line_MHz": 2.28}, "O2": {"Vzz_1e21_V_per_m2": -14.7, "asymmetry": 0.81, "isotope": "17O", "quadrupole_coupling_size_MHz": 9.11, "highest_NQR_line_MHz": 2.49}, "O3": {"Vzz_1e21_V_per_m2": 6.88, "asymmetry": 0.31, "isotope": "17O", "quadrupole_coupling_size_MHz": 4.26, "highest_NQR_line_MHz": 1.25}, "O4": {"Vzz_1e21_V_per_m2": 7.7, "asymmetry": 0.18, "isotope": "17O", "quadrupole_coupling_size_MHz": 4.77, "highest_NQR_line_MHz": 1.42}, "O5": {"Vzz_1e21_V_per_m2": -14.0, "asymmetry": 0.92, "isotope": "17O", "quadrupole_coupling_size_MHz": 8.66, "highest_NQR_line_MHz": 2.32}, "O6": {"Vzz_1e21_V_per_m2": 8.01, "asymmetry": 0.48, "isotope": "17O", "quadrupole_coupling_size_MHz": 4.96, "highest_NQR_line_MHz": 1.43}, "O7": {"Vzz_1e21_V_per_m2": 7.6, "asymmetry": 0.49, "isotope": "17O", "quadrupole_coupling_size_MHz": 4.71, "highest_NQR_line_MHz": 1.35}, "O8": {"Vzz_1e21_V_per_m2": 8.69, "asymmetry": 0.14, "isotope": "17O", "quadrupole_coupling_size_MHz": 5.38, "highest_NQR_line_MHz": 1.61}}}, "structure": {"cell": {"a": 10.055, "b": 9.466, "c": 13.74}, "sites": [["K", "8c", 0.2284, 0.1633, 0.3908], ["Ga", "4b", 0, 0.8777, 0.25], ["H", "8c", -0.012, 0.0621, 0.5363], ["H", "8c", 0.0434, 0.4049, 0.2031], ["H", "8c", 0.055, 0.3721, 0.0417], ["H", "8c", 0.159, 0.2992, 0.1097], ["B", "4a", 0.314, 0, 0], ["B", "8c", 0.0949, 0.3199, 0.6155], ["B", "8c", 0.2261, 0.0265, 0.1696], ["O", "4a", 0.9534, 0, 0], ["O", "4b", 0, 0.3442, 0.25], ["O", "8c", -0.0008, 0.2257, 0.6372], ["O", "8c", 0.0988, 0.3795, 0.5249], ["O", "8c", 0.14, 0.386, 0.0756], ["O", "8c", 0.147, 0.0096, 0.7556], ["O", "8c", 0.1901, 0.3566, 0.6848], ["O", "8c", 0.2307, 0.0414, 0.9177]], "relaxed_in": "r²SCAN", "starting_structure": "a measured one from the Crystallography Open Database"}, "ground_state": {"method": "r²SCAN", "program": "dft", "energy_above_hull_meV_per_atom": 20, "magnetic_order": "none"}, "notes_on_the_results": {"notes": ["By Löwdin's projections, Ga's p orbital along the axis of Vzz holds 0.40 electrons, and the two across it 0.39 each on average. These counts move charge from anions to cations, so they compare only between sites with like neighbours, and to about 0.03 electron. In our tests an imbalance of under 0.2 electron followed the gradient poorly.", "Where the asymmetry is near 1, Vzz's sign and axis say little.", "The remaining notes are on the crystal's structure and ground state.", "The crystal's relaxation moved far from the starting structure.", "Its cell's b ends 9% shorter than in the measured structure from which it began, which is beyond the usual error."]}, "run_times": {"this_property": ["r²SCAN single point with electric field gradients (60 atoms, 64 k-points): 25 s on 16 vCPUs (AMD EPYC).", "r²SCAN single point (60 atoms, 64 k-points): 47 s on 16 vCPUs (AMD EPYC).", "Together these used 19 vCPU-minutes."]}}